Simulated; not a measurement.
{"formula": "Ta2Fe3Pt4", "space_group": "C2/m", "property": "electric field gradients and quadrupole couplings", "method": {"name": "r²SCAN", "program": "dft", "known_error": "These runs use the DFT code's usual PAW data, as the ground state did."}, "notes": ["The gradients are for atoms at rest. Vzz is the tensor's principal value of largest size. A coupling is the size of eQVzz/h, for the isotope's tabulated quadrupole moment Q (Stone, IAEA, INDC(NDS)-0833, 2021). A site's number counts its element's sites in the structure's order.", "Spin–orbit coupling is left out, which can move the gradients at and beside Ta and Pt. In our tests it moved some heavy elements' by next to nothing, and Bi's in Bi₂Se₃ by over half.", "The gradients are those of the magnetic state, whose order, uneven filling of the orbitals or slight distortion can give a site a gradient or an asymmetry that the structure's symmetry forbids. Where it makes a site's atoms differ, the largest is given. An NQR line leaves out the hyperfine field of that order, which would split it.", "The remaining notes are on the crystal's structure and ground state.", "r²SCAN puts the magnetic metals Cr, Fe and Co too low in energy beside many of their compounds, so one that has been made can seem unstable, most of all where that element is among its competing phases.", "r²SCAN can give a metal moments that are too large, or that the real one lacks, and can choose the wrong order."], "caution": "Some of these results are doubtful; see the notes after them.", "structure": {"cell": {"a": 8.802, "b": 3.84, "c": 8.256, "beta": 108.52}, "sites": [["Ta", "4i", 0.3324, 0, 0.7769], ["Fe", "2a", 0, 0, 0], ["Fe", "4i", 0.3366, 0, 0.4477], ["Pt", "4i", 0.0072, 0, 0.3356], ["Pt", "4i", 0.3336, 0, 0.1123]], "relaxed_in": "r²SCAN", "starting_structure": "a calculated one from the Alexandria database"}, "values": {"sites": {"Ta": {"Vzz_1e21_V_per_m2": 4.25, "asymmetry": 0.05, "isotope": "181Ta", "quadrupole_coupling_size_MHz": 326, "highest_NQR_line_MHz": 69.9}, "Fe1": {"Vzz_1e21_V_per_m2": 4.09, "asymmetry": 0.03}, "Fe2": {"Vzz_1e21_V_per_m2": -1.61, "asymmetry": 0.15}, "Pt1": {"Vzz_1e21_V_per_m2": -4.36, "asymmetry": 0.1, "Vzz_axis": "at 52° to its shortest bond (to Fe)"}, "Pt2": {"Vzz_1e21_V_per_m2": 5.09, "asymmetry": 0.73, "Vzz_axis": "along b"}}}, "ground_state": {"method": "r²SCAN", "program": "dft", "energy_above_hull_meV_per_atom": 68, "magnetic_order": "ferromagnetic"}, "notes_on_the_results": {"notes": ["By Löwdin's projections in the DFT code, Pt1's d orbitals hold 8.93 electrons, and dxy + dx²−y² − (dxz + dyz)/2 − dz² is −0.01, with z along the axis of Vzz; Pt2's d orbitals hold 8.90 electrons, and dxy + dx²−y² − (dxz + dyz)/2 − dz² is 0.00, with z along the axis of Vzz. These counts move charge from anions to cations, so they compare only between sites with like neighbours, and to about 0.03 electron. A positive imbalance makes Vzz more positive, but uneven p orbitals, which aren't counted, often outweigh it.", "The gradient at Pt1 and Pt2 is what is left of large parts that cancel.", "At Ta, Fe1 and Fe2, a coarser mesh of k-points may change the gradient by up to a quarter, or by 0.04 × 10²¹ V/m² where it is small.", "We haven't compared a gradient at Pt1 and Pt2 with measurement, so the known error doesn't cover it."]}, "run_times": {"this_property": ["r²SCAN single point with electric field gradients (9 atoms, 3,388 k-points, spin-polarised): 7.3 min on 16 vCPUs (Intel Xeon).", "r²SCAN single point with electric field gradients on a coarser k-mesh as a check (9 atoms, 1,512 k-points, spin-polarised): 80 s on 16 vCPUs (Intel Xeon).", "r²SCAN single point (9 atoms, 675 k-points, spin-polarised): 56 s on 16 vCPUs (AMD EPYC).", "Together these used 2.5 vCPU-hours."]}}